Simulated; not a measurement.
{"formula": "Zr2N2Se", "space_group": "P6_3/mmc", "property": "point defect", "of": {"defect": "F on Se's site"}, "method": {"name": "DD-RSH-CAM supercell at one k-point, with the atoms held where r²SCAN left them after a search in PBEsol, and corrected for its size", "program": "VASP 6.6.1, with our DFT code for the band gap and the permittivities, and pydefect 0.10.1 for the correction", "known_error": "Seventeen donors' levels were 0.19 eV from measured ones on average, but the six deeper than 0.1 eV were 0.4 off and the worst 1.7."}, "notes": ["Charges from +1 to −1 were calculated, in a supercell of 70 atoms whose images lie 9.7 Å apart. There, at one mean-value k-point, away from Γ, VASP relaxed eleven defect structures with PBEsol, and then, with r²SCAN, the best at each charge that the defect held. A relaxation stops, often at its first step in the second functional, once it is predicted to gain under 4 meV more in the first or 8 meV in the second, and that gain is counted. One that runs out of steps may have up to 50 meV left. The size correction (after Kumagai and Oba) uses a static permittivity of 21 to 28 by axis.", "Only the nearest neighbours are listed, so longer bonds may be left out.", "A shallow level's depth isn't the hybrid's own, since the model takes its mass and permittivity from the study in r²SCAN."], "caution": "Some of these results are doubtful; see the notes after them.", "structure": {"cell": {"a": 3.653, "c": 13.259}, "sites": [["Zr", "4f", "1/3", "2/3", 0.0982], ["N", "4f", "1/3", "2/3", 0.5658], ["Se", "2b", 0, 0, 0.25]], "relaxed_in": "r²SCAN", "starting_structure": "a calculated one from the Materials Project"}, "values": {"host_band_gap_eV": 1.2, "stable_charges": [1, 0], "transition_levels": [{"charges": "+1/0", "above_valence_band_eV": 1.19, "below_conduction_band_eV": 0.01, "kind": "shallow donor"}]}, "ground_state": {"method": "r²SCAN", "program": "our DFT code", "energy_above_hull_meV_per_atom": 0, "magnetic_order": "none"}, "notes_on_the_results": {"notes": ["VASP then ran DD-RSH-CAM on two of the defect's structures and on the perfect cell, with the atoms held. Those are the states that were stable in r²SCAN or might become so, and the hybrid hasn't tested any other charge. The valence-band top is the perfect cell's highest level, moved by r²SCAN's step from its k-point to the true top, and the gap of 1.2 eV is DD-RSH-CAM's by our DFT code. DD-RSH-CAM's share of exact exchange falls from 100% at short range to 11% at long range, which is the inverse of the crystal's electronic permittivity, and is half way between at 0.3 Å. Where a band edge is made of d levels whose shell isn't full, DD-RSH-CAM's gap can be far too wide: by 1 to 3 eV in the monoxides from MnO to NiO (Liu et al., 2020, J. Phys.: Condens. Matter 32, 015502). In our tests it is 0.7 eV too wide in TiO₂, whose shell is empty, and in LiCoO₂, whose cobalt has no moment, it is 6.5 eV where HSE06 gives 4.2.", "As the Fermi level rises through the gap, the defect's charge goes from +1 to 0. (+1/0) is shallow: no deeper state of its electron was found, and a hydrogen-like model with a calculated band mass of 0.42 free-electron masses binds it by roughly 0.011 eV. No negative state was found to be stable in the gap.", "Counting from the valence-band top, the study from r²SCAN's energies, in HSE06's gap of 1.2 eV, has (+1/0) shallow, about 0.011 eV from the conduction-band bottom by a hydrogen-like model.", "At a charge of +1, it has 3 Zr at 2.40 Å and 3 N at 2.71 Å, where Se had 6 Zr at 2.92 Å and 6 N at 3.23 Å (of which 3 Zr are now 3.60 Å away and 3 N are now 3.78 Å away), and lies 0.8 Å off the site.", "In DD-RSH-CAM some of the charge is in a band at a charge of 0, so that state is left out.", "At a charge of −1 the extra electrons spread widely from each of the search's usual starting structures that settled in PBEsol, whose conduction band lies too low. So four distorted starting structures were relaxed again at a k-point where that band lies 0.92 eV higher. None gave a settled structure with those electrons localised in the gap. A DX centre isn't ruled out.", "These further numbers aren't settled. A state at a charge of 0 isn't counted, since some of the charge is in a band. If it is counted, then by DD-RSH-CAM's own states, at +1 and 0, (+1/0) lies 0.33 eV inside the conduction band. The energy of so spread an electron depends on the cell. At its one k-point, the perfect crystal's lowest empty level lies 0.71 eV above the conduction-band bottom, and the electron gains up to 0.19 eV by exchange with itself.", "The remaining notes are on the crystal's structure and ground state.", "Learned potentials relaxed some other structures of this formula and put them higher, and DFT didn't calculate them, so one may still be lower.", "At its size, the gap in r²SCAN is typically 20 to 40% too narrow, by our tests, and can be under half the real one."]}, "run_times": {"this_property": ["Our DFT code, r²SCAN DFPT permittivity and Born charges with their ground state (10 atoms, 128 k-points, further k-points of its own for the field's response): 12 s on 16 vCPUs (AMD EPYC).", "Our DFT code, RPA@r²SCAN dielectric matrix at one q-point with its ground state (10 atoms, 9 k-points, 639 empty bands, 150 eV screening cutoff): 12 s on 16 vCPUs (Intel Xeon).", "Our DFT code, DD-RSH-CAM single point (10 atoms, 128 k-points): 52 s on 16 vCPUs (Intel Xeon).", "Our DFT code, DD-RSH-CAM's screened stand-in single point with band energies (10 atoms, 128 k-points, bands at 1 k-point): 1.7 min on 16 vCPUs (Intel Xeon).", "Our DFT code, r²SCAN single point (10 atoms, 98 k-points): 6 s on 4 vCPUs (Intel Xeon Platinum 8488C).", "Our DFT code, HSE06 single point with band energies (10 atoms, 128 k-points, bands at 1 k-point): 42 s on 16 vCPUs (Intel Xeon).", "Our DFT code, r²SCAN single point with band energies (10 atoms, 192 k-points, bands at 4 k-points): 6 s on 4 vCPUs (Intel Xeon).", "Our DFT code, r²SCAN DFPT Γ-point phonons, permittivity and Born charges with their ground state (10 atoms, 128 k-points, further k-points of its own for the field's response): 19 s on 16 vCPUs (AMD EPYC).", "pydefect, finite-size charge corrections, 10 runs: 2 to 3 s each on 4 vCPUs (AMD EPYC), summing to 25 s.", "Its runs, timed or not, include those on the perfect crystal, and the semilocal search for the defect's structures."]}}